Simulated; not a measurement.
{"formula": "CaWO4", "space_group": "I4_1/a", "property": "relaxed structure and formation energy", "method": {"name": "r²SCAN", "program": "dft", "known_error": "On oxides and halides in our tests, it missed measured formation enthalpies by 0.07 eV per atom and volumes by 1% on average. Its competing phases and elements may have used one too. Put on one zero, their energies agreed within 0.13 meV per atom in nine of ten, but about one magnetic run in fifty ended in another state."}, "notes": ["A learned potential took the relaxation's first steps, and DFT finished it. No distortion of lower symmetry was looked for, except any that an order of spins or orbitals brings, so the crystal may be unstable against one.", "The values with spin–orbit coupling rest on a further run, with no atom moved. All the others leave it out.", "The hull is built from a list of measured and predicted phases of these elements, in the same method. Most of those were relaxed by a learned potential and then loosely by DFT, which in a few left the potential's cell as it was.", "In our tests the cohesive energies of 22 transition metals missed by 0.4 eV per atom on average, and a compound carries its elements' errors in proportion.", "The formation energy is relative to fcc Ca, bcc W and O₂ molecules.", "In a wide-gap oxide of Ti, V, Nb, Ta, Mo or W, the gap in r²SCAN is typically 0 to 15% below the measured edge of absorption, by our tests."], "values": {"formation_energy_eV_per_atom": -2.876, "energy_above_hull_meV_per_atom": 0, "cohesive_energy_eV_per_atom": 6.44, "band_gap_eV": 4.6, "gap_is_direct": true, "least_direct_gap_eV": 4.6, "density_g_per_cm3": 6.13, "volume_Å3_per_atom": 12.99, "magnetic_order": "none", "formation_energy_with_spin_orbit_eV_per_atom": -2.867, "band_gap_with_spin_orbit_eV": 4.56, "least_direct_gap_with_spin_orbit_eV": 4.56, "dimensions_of_bonding": 3, "is_polar": false, "nearest_neighbours_Å": {"W–O": 1.79, "Ca–O": 2.44}, "neighbours": {"Ca": "8 O (4 at 2.44 and 4 at 2.47 Å) [CaO₈ triangular dodecahedron]", "W": "4 O at 1.79 Å [WO₄ tetrahedron, angles 107 to 114°]", "O": "1 W at 1.79 Å and 2 Ca at 2.44 and 2.47 Å"}, "shortest_distances_of_other_pairs_Å": {"Ca–W": 3.71, "Ca–Ca": 3.86, "W–W": 3.86}, "lowest_mixture_of_other_formulas": [{"formula": "Ca2WO5", "space_group": "P2_1/c", "share_of_atoms": 0.667, "formation_energy_eV_per_atom": -2.954, "structure_is_from": "the Materials Project"}, {"formula": "WO3", "space_group": "Pbcn", "share_of_atoms": 0.333, "formation_energy_eV_per_atom": -2.313, "structure_is_from": "the Materials Project"}], "energy_above_that_mixture_meV_per_atom": -135}, "measured": ["Measured at an unlisted temperature: a = 5.243 Å and c = 11.374 Å (Hazen et al., Journal of Physics and Chemistry of Solids, 1985; COD 9009627). The relaxed volume is 0.3% smaller. In the measured cell, the relaxed fractional coordinates put every atom within 0.07 Å of its measured place.", "The measured enthalpy of formation is −2.842 eV per atom, at room temperature, taken here to be of the form with space group I4_1/a (quoted by Friedrich et al., arXiv:1811.08952, 2018).", "The measured bulk modulus is 74 ± 7 GPa, at room temperature, by x-ray diffraction under pressure, on a powder (Errandonea et al., arXiv:cond-mat/0504133, 2005).", "The measured slope of the bulk modulus with pressure is 5.6 ± 0.9, at room temperature, by x-ray diffraction under pressure, on a powder (Errandonea et al., arXiv:cond-mat/0504133, 2005).", "The measured pressure of the first change of structure is 10.8 GPa, to the fergusonite structure, at room temperature, by x-ray diffraction, on a powder (Errandonea et al., arXiv:cond-mat/0504133, 2005).", "The measured melting point is 1853 K, by quenching in sealed capsules (Chang et al., Journal of the American Ceramic Society, 1966).", "The measured heat capacity is 19.02 J/(K·mol of atoms), at 298 K, by adiabatic calorimetry (Lyon and Westrum, The Journal of Chemical Physics, 1968).", "The measured standard entropy is 21.07 J/(K·mol of atoms), at 298 K, by adiabatic calorimetry (Lyon and Westrum, The Journal of Chemical Physics, 1968).", "The measured linear thermal expansion is 21.4 × 10⁻⁶/K, along c, from 298 to 1,273 K, by x-ray diffraction (Achary et al., Journal of Physics and Chemistry of Solids, 2006). Expansion usually quickens as a crystal warms, so a value that takes in higher temperatures tends to lie above the one at 300 K.", "The measured linear thermal expansion is 12.7 × 10⁻⁶/K, in the basal plane, from 298 to 1,273 K, by x-ray diffraction (Achary et al., Journal of Physics and Chemistry of Solids, 2006). Expansion usually quickens as a crystal warms, so a value that takes in higher temperatures tends to lie above the one at 300 K.", "The measured highest Raman-active phonon that isn't an LO mode is 910 cm⁻¹, by Raman scattering, on a single crystal (Frank et al., Crystals, 2019).", "The measured static permittivity is 9.03, along c, at 295 K, by microwave whispering-gallery modes, on a single crystal (Hartman et al., arXiv:2507.21662, 2025).", "The measured static permittivity is 10.76, in the basal plane, at 295 K, by microwave whispering-gallery modes, on a single crystal (Hartman et al., arXiv:2507.21662, 2025).", "The measured refractive index is 1.892, for light of 2,000 nm polarised along c, by minimum deviation in a prism, on a single crystal (Bond, Journal of Applied Physics, 1965).", "The measured refractive index is 1.879, for light of 2,000 nm polarised in the basal plane, by minimum deviation in a prism, on a single crystal (Bond, Journal of Applied Physics, 1965).", "The measured elastic constants are C₁₁ = 150.6 GPa, C₁₂ = 65.9 GPa, C₃₃ = 135.6 GPa and C₄₄ = 35.6 GPa, at 4.2 K, from ultrasound velocities (quoted by Hayasaka et al., Solid State Communications, 2007).", "The measured elastic constants are C₁₃ = 56.2 GPa and C₆₆ = 45.1 GPa, at 300 K (quoted by Erba et al., The Journal of Chemical Physics, 2015).", "A measured enthalpy of formation is usually for about 298 K, and from the elements in their standard states. It includes zero-point motion and the heat that the compound and its elements take up from 0 K, which a calculated formation energy leaves out.", "A measured gap includes the effects of vibrations and of spin–orbit coupling, which usually narrow it, and an optical one is lower again by the exciton's binding. Where the gap is indirect, a value that isn't said to be direct or indirect may be the lowest direct gap.", "Measured: density 6.06 g/cm³ (scheelite, 298 K).", "Measured: density 6.1 g/cm³ (scheelite, specific gravity).", "Measured: density 6.1 g/cm³ (scheelite, single crystal).", "Measured: formation enthalpy -1641 kJ/mol (tetragonal).", "Measured: formation enthalpy -1624 kJ/mol (298 K).", "Measured: formation enthalpy -1645 kJ/mol (298 K, Barin's thermochemical tables).", "Measured: volume 13.03 Å³/atom (diffraction).", "Measured: volume 13.02 Å³/atom (298 K, diffraction)."], "structure": {"origin_choice": 2, "cell": {"a": 5.243, "c": 11.341}, "sites": [["Ca", "4a", 0, 0.25, 0.125], ["W", "4b", 0, 0.25, 0.625], ["O", "16f", 0.1535, 0.0087, 0.711]], "relaxed_in": "r²SCAN", "before_relaxation": {"source": "a calculated one from the Materials Project", "space_group": "C2/c", "cell": {"a": 7.412, "b": 11.374, "c": 5.288, "beta": 133.01}, "sites": [["Ca", "4e", 0, 0.1275, 0.25], ["W", "4e", 0, 0.6164, 0.25], ["O", "8f", 0.1488, 0.2901, 0.658], ["O", "8f", 0.2402, 0.4669, 0.1486]]}}, "notes_on_the_results": {"notes": ["The crystal's relaxation began in space group C2/c with 12 atoms in the primitive cell, and ended within 0.03 Å of the higher symmetry of space group I4_1/a.", "Through its 8 O, Ca shares edges with 4 Ca, and corners with 8 W. Through its 4 O, W shares corners with 8 Ca.", "An estimate puts this formula's other structure higher. It rests on a stored DFT result in the DFT code's r²SCAN+rVV10, shifted by a fit to the scale of the DFT code's r²SCAN. Only the shift depends on a structure that a learned potential relaxed. The nearest is in space group P2/c, and is estimated to lie about 30 meV per atom higher.", "The relaxed crystal is itself among the listed phases, one from the Materials Project, and the Materials Project or the COD lists a sample in its space group.", "No moments survive from a start with parallel spins.", "The band gap is direct, at Γ."]}, "run_times": {"relaxation_and_ground_state": ["r²SCAN single point, 2 runs (12 atoms): 7 s (36 k-points) and 11 s (60 k-points, spin-polarised) on 4 vCPUs (AMD EPYC).", "r²SCAN relaxation, 2 runs (12 atoms, 60 k-points): 14 s (6 steps) and 15 s (5 steps) on 4 vCPUs (AMD EPYC).", "r²SCAN relaxation (12 atoms, 245 k-points, 2 steps): 13 s on 16 vCPUs (AMD EPYC).", "r²SCAN single point with band energies (12 atoms, 60 k-points, bands at 123 k-points): 7 s on 16 vCPUs (AMD EPYC).", "r²SCAN single point with band energies (12 atoms, 60 k-points, bands at 19 k-points): 10 s on 4 vCPUs (AMD EPYC).", "r²SCAN+SOC single point with band energies (12 atoms, 36 k-points, bands at 10 k-points): 6 s on 16 vCPUs (AMD EPYC).", "Together these used 11 vCPU-minutes."]}}